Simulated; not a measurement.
{"formula": "Ti2Pd8Sb", "space_group": "C2/m", "property": "Mössbauer parameters", "of": {"nucleus": "121Sb"}, "method": {"name": "r²SCAN", "program": "dft", "known_error": "In our tests its isomer shifts missed 16 measured ones by 0.5 mm/s on average, and its quadrupole couplings missed 83 measured ones of various elements, three of them Sb's, by 10% in the median."}, "notes": ["The parameters are for atoms at rest. Velocities are for the γ ray of 37.13 keV. The coupling is eQVzz, for the ground level's tabulated quadrupole moment Q of −543 mb (Stone, IAEA, INDC(NDS)-0833, 2021).", "The isomer shift is against InSb, from the density at the nucleus by a straight line that is fitted to the measured shifts of 16 sites. In our tests that line put InSb itself at +0.47 mm/s, and not at zero. How well it ranks similar crystals hasn't been tested.", "Spin–orbit coupling is left out, which can move the gradients at and beside Sb. In our tests it moved some heavy elements' by next to nothing, and Bi's in Bi₂Se₃ by over half."], "values": {"sites": {"Sb": {"isomer_shift_mm_per_s": 0.93, "quadrupole_coupling_mm_per_s": 4.23, "Vzz_1e21_V_per_m2": -9.65, "asymmetry": 0.73, "Vzz_axis": "at 18° to its shortest bond (to Pd)"}}}, "structure": {"cell": {"a": 14.099, "b": 4.025, "c": 6.264, "beta": 105.77}, "sites": [["Ti", "4i", 0.2837, 0, 0.3398], ["Pd", "4i", 0.0987, 0, 0.465], ["Pd", "4i", 0.1796, 0, 0.9204], ["Pd", "4i", 0.3431, 0, 0.7767], ["Pd", "4i", 0.4569, 0, 0.2649], ["Sb", "2a", 0, 0, 0]], "relaxed_in": "r²SCAN", "starting_structure": "a calculated one from the Alexandria database"}, "ground_state": {"method": "r²SCAN", "program": "dft", "energy_above_hull_meV_per_atom": 72, "magnetic_order": "none"}, "notes_on_the_results": {"notes": ["By Löwdin's projections, Sb's valence shell holds 1.61 s and 3.37 p electrons, of which the p orbital along the axis of Vzz holds 1.16 electrons, and the two across it 1.10 each on average. These counts move charge from anions to cations, so they compare only between sites with like neighbours, and to about 0.03 electron. In our tests an imbalance of under 0.2 electron followed the gradient poorly. In a few test crystals an s electron was worth about −19 mm/s of shift, and a p electron +1."]}, "run_times": {"this_property": ["r²SCAN single point with electric field gradients, 2 runs (11 atoms): 28 s (576 k-points) and 51 s (1,250 k-points) on 16 vCPUs (Intel Xeon).", "r²SCAN single point (11 atoms, 576 k-points): 14 s on 16 vCPUs (AMD EPYC).", "Together these used 25 vCPU-minutes."]}}